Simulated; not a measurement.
{"film": "amorphous GeSe₂", "guest": "Sc", "charge": "+1", "method": "Plane-wave PAW DFT in our DFT code, at Γ, in fixed periodic cells with one added atom of the guest. Many starts were proposed by a learned potential, and r²SCAN found every structure here, with a cutoff of 330 eV, coarse grids and a held total spin. Energies are single points at those structures, with a free spin and the program's search for lower electronic states, in r²SCAN, r²SCAN+rVV10 and PBEsol at 570 eV, and in HSE06 and DD-PBE0 at 510 eV. (The cutoffs are smooth, and the program's warnings quote their upper ends, 10% higher.) Another method may prefer another site, spin or path than r²SCAN's. DD-PBE0 is PBE0 with 1/ε∞ of exact exchange, here 0.18. A full shell with a wide gap was tested for a magnetic state only in r²SCAN. There is no spin–orbit coupling, and no thermal or zero-point term. A cell's highest filled and lowest empty Kohn–Sham levels are given where they lie at the guest, shifted for its images, which can put them outside the gap.", "cells": "The film is modelled by 6 periodic cells, with no surface, which were chosen from 10 for a low energy and a wide gap. First a learned NEP potential quenched them from the melt at a median rate of about 0.5 K/ps under 0.3 GPa, and the learned PET-MAD-S 1.6 annealed those. r²SCAN, in an earlier build of our DFT code, then aged each by keeping whichever of over 100 local disturbances lowered it, and r²SCAN+rVV10 relaxed it to zero stress. This record uses 3 of them. ", "check_against_measurements": "This film and charge haven't been checked. In the method's main check, which it missed, singly charged ions' barriers in SiO₂ and As₂Se₃ were about a quarter too low. Six looser comparisons were from 56% too low to 31% too high, and four disputed or doubtful measurements were missed by factors of 2 to 9.", "known_errors": "Cells' barriers scatter by a median 21% of their mean. A missed chain leaves a barrier too high, and a missed site too low. Searched twice as hard from another seed, 11 barriers under 2.8 eV moved by a mean of 7% (37% at worst). Higher ones are usually too high: 11 moved by a mean of 12% (39% at worst), mostly downwards. The RPA, at r²SCAN's structures, differed from 113 full shells' barriers by a mean of 4%, and VASP's r²SCAN from 14 barriers by 1%. In cells four times as large, 9 barriers at charge +1 moved by a mean of 1.4%, and 3 other saddles weren't found again. Real films have rarer and deeper traps, and other defects, than a few small cells do.", "film_alone": {"atoms_in_a_cell": {"Ge": 34, "Se": 68}, "density_g_per_cm3": 4.15, "r²SCAN_permittivity_at_Γ_as_a_median_of_three_cells": {"static": 7.86, "optical": 5.7}, "flaws_summed_over_these_cells": {"Ge with 2 bonds": 5, "Ge with 3 bonds": 3, "Se with 3 bonds": 4, "Se with 1 bonds": 1}}, "definitions": "A cell's barrier is the highest top on the lowest chain of hops found that takes the guest from its lowest site to a site at least 10 Å away, and counts from the lowest site. The search, in r²SCAN, pulled the guest from the low sites in many directions, ran elastic bands between some of them, converged the saddles that mattered, and relaxed to both sides of each. The other methods were run only at the first site and r²SCAN's one or two highest tops, so they can miss their own highest. It's that atom's own barrier, with no field and no other defect. The charge is the whole cell's, and the barrier has no correction for its images. The film's strain energy is that of its atoms as they stand, with the guest taken away, over the untouched film. Its lasting change compares the last site with the first, each emptied and relaxed. Two of the film's atoms count as bonded up to 0.33 Å over their covalent radii's sum, unless both are Si, Ge, B or P and they share two or more N, O or C neighbours. A bond is listed as broken or made only if their distance also changes by over 0.5 Å, and a metal's contacts with metals, Si or Ge aren't listed.", "this_charge's_mean_energy_over_the_stablest_at_mid-gap_eV": {"r²SCAN": 0.0, "HSE06": 0.0}, "mean_barrier_eV": {"r²SCAN": 2.33, "r²SCAN+rVV10": 2.33, "PBEsol": 2.21, "HSE06": 2.51, "DD-PBE0": 2.4}, "methods_spread_percent_of_r²SCAN's": 13, "methods_agree_on_the_cells'_order": true, "rates": {"about": "log₁₀ of the rate a second of such a move, from each method's mean barrier, with an assumed prefactor of 10¹³ a second, no field, and the film and the charge unchanged. An error of 0.2 eV is 1.5 powers of ten at 400 °C.", "100 °C": {"r²SCAN": -18.5, "r²SCAN+rVV10": -18.5, "PBEsol": -16.8, "HSE06": -20.9, "DD-PBE0": -19.4, "r²SCAN's_slowest_and_fastest_cells": [-23.6, -12.8]}, "400 °C": {"r²SCAN": -4.4, "r²SCAN+rVV10": -4.4, "PBEsol": -3.5, "HSE06": -5.8, "DD-PBE0": -5.0, "r²SCAN's_slowest_and_fastest_cells": [-7.3, -1.3]}}, "by_cell": {"cell 1": {"search": "4 paths that a learned potential proposed, 206 pulls (68 of them drawing together atoms of the film that had lost a bond) and 17 bands met 165 sites and 26 converged saddles, in 12,513 force calls, of which the last 3,912 gained little or nothing.", "barrier_eV": {"r²SCAN": 1.91, "r²SCAN+rVV10": 1.9, "PBEsol": 1.7, "HSE06": 2.03, "DD-PBE0": 1.95}, "r²SCAN": {"lowest_site": {"film's_bonds_changed": {"broken": {"Ge–Se": 1}}, "neighbours_Å": "Se 2.56, Se 2.62, Se 2.75, Se 2.78, Se 2.81, Ge 2.92", "guest's_Bader_charge_e": 1.74, "cell's_moment_μB": 0, "film's_strain_energy_eV": 2.35, "atoms_within_3.6_Å_of_the_guest_xyz": "Se -2.42 0.47 -0.70; Se 0.72 1.63 1.93; Se 1.25 1.61 -1.84; Se -0.75 -1.07 2.45; Se 2.44 -1.39 0.17; Ge -0.54 -2.70 -0.97; Ge 1.78 -0.55 2.90; Ge 3.19 0.38 -1.28; Ge 1.47 3.28 0.12"}, "highest_top": {"distance_from_the_lowest_site_Å": 4.4, "film's_bonds_changed_since_then": {"made": {"Ge–Se": 1}}, "neighbours_Å": "Se 2.68, Se 2.85, Ge 2.86, Se 2.92, Se 2.94, Se 2.97, Se 3.18", "guest's_Bader_charge_e": 1.76, "cell's_moment_μB": 0, "film's_strain_energy_eV": 2.74, "atoms_within_3.6_Å_of_the_guest_xyz": "Se 2.28 0.23 -1.39; Se -1.68 1.93 1.25; Ge -0.40 2.27 -1.69; Se 0.51 -2.50 -1.43; Se 1.89 1.41 1.75; Se -2.16 -1.67 1.17; Se -2.67 -1.29 -1.13; Ge -0.06 1.62 3.06; Se 2.36 -2.08 1.63"}, "hops": [{"top_eV": 1.91, "neighbours_at_the_top_Å": "Se 2.68, Se 2.85, Ge 2.86, Se 2.92, Se 2.94, Se 2.97, Se 3.18", "next_site_eV": 0.89, "neighbours_there_Å": "Se 2.74, Se 2.77, Se 2.77, Se 2.80, Se 2.83, Se 2.83, Ge 3.33", "guest_moves_Å": 4.7, "film's_largest_move_Å": 1.4, "lesser_sites_passed": 3}, {"top_eV": 1.87, "top_is": "the highest point of a pull or a band, as no saddle converged", "neighbours_at_the_top_Å": "Se 2.60, Se 2.77, Se 2.80, Se 2.85, Se 2.88, Se 2.92", "next_site_eV": 0.81, "neighbours_there_Å": "Se 2.55, Se 2.59, Se 2.73, Se 2.79, Se 2.81, Se 2.94", "guest_moves_Å": 1.4, "film's_largest_move_Å": 2.3, "lesser_sites_passed": 2}, {"top_eV": 1.33, "neighbours_at_the_top_Å": "Se 2.59, Se 2.63, Se 2.70, Se 2.75, Se 2.80", "next_site_eV": 0.98, "neighbours_there_Å": "Se 2.72, Se 2.76, Se 2.79, Se 2.81, Se 2.81, Se 2.84, Ge 3.37", "guest_moves_Å": 1.4, "film's_largest_move_Å": 1.7}, {"top_eV": 1.66, "neighbours_at_the_top_Å": "Se 2.73, Se 2.76, Se 2.82, Se 2.85, Se 2.86, Ge 2.98, Se 3.25", "next_site_eV": 0.44, "neighbours_there_Å": "Se 2.58, Se 2.62, Se 2.63, Se 2.64, Se 2.89", "guest_moves_Å": 5.4, "film's_largest_move_Å": 2.1, "lesser_sites_passed": 5}, {"top_eV": 0.91, "neighbours_at_the_top_Å": "Se 2.66, Se 2.67, Se 2.72, Se 2.74, Se 2.88, Se 2.89", "next_site_eV": 0.35, "neighbours_there_Å": "Se 2.60, Se 2.69, Se 2.76, Se 2.80, Se 2.83, Se 2.98", "guest_moves_Å": 1.2, "film's_largest_move_Å": 1.8, "lesser_sites_passed": 2}, {"top_eV": 1.77, "neighbours_at_the_top_Å": "Se 2.56, Se 2.62, Se 2.73, Se 2.79, Se 2.95", "next_site_eV": 0.81, "neighbours_there_Å": "Se 2.59, Se 2.60, Se 2.80, Se 2.85, Se 2.90, Se 2.96", "guest_moves_Å": 4.5, "film's_largest_move_Å": 2.3, "lesser_sites_passed": 3}], "film's_bonds_changed_at_the_end": {"broken": {"Ge–Se": 1, "Se–Se": 1}, "made": {"Ge–Se": 2}}, "lasting_change_in_the_film_eV": -0.71}}, "cell 2": {"search": "6 paths that a learned potential proposed, 123 pulls (36 of them drawing together atoms of the film that had lost a bond) and 4 bands met 127 sites and 20 converged saddles, in 8,752 force calls, of which the last 3,798 gained little or nothing.", "barrier_eV": {"r²SCAN": 2.36, "r²SCAN+rVV10": 2.36, "PBEsol": 2.09, "HSE06": 2.46, "DD-PBE0": 2.38}, "r²SCAN": {"lowest_site": {"film's_bonds_changed": {"broken": {"Ge–Se": 1}}, "neighbours_Å": "Se 2.58, Se 2.69, Se 2.76, Se 2.79, Se 2.83, Se 3.04", "guest's_Bader_charge_e": 1.77, "cell's_moment_μB": 0, "film's_strain_energy_eV": 2.61, "atoms_within_3.6_Å_of_the_guest_xyz": "Se 1.80 -1.82 -0.30; Se -2.07 -1.64 -0.55; Se 0.36 0.43 -2.70; Se 0.06 -0.79 2.67; Se 0.53 2.57 1.07; Se -2.08 1.78 -1.34; Ge 1.53 -1.64 -2.57; Ge -2.05 -0.31 -2.75; Ge -0.73 1.65 3.11"}, "highest_top": {"distance_from_the_lowest_site_Å": 4.6, "film's_bonds_changed_since_then": {"broken": {"Ge–Se": 1}, "made": {"Ge–Se": 1}}, "neighbours_Å": "Se 2.64, Se 2.67, Se 2.77, Se 2.79, Se 3.04", "guest's_Bader_charge_e": 1.8, "cell's_moment_μB": 0, "lowest_empty_level": {"share_on_the_guest": 0.41}, "film's_strain_energy_eV": 3.09, "atoms_within_3.6_Å_of_the_guest_xyz": "Se -0.54 -2.23 1.30; Se 2.33 0.53 -1.20; Se -0.52 2.36 -1.35; Se 1.68 0.48 2.17; Se -2.67 0.89 1.14; Ge 1.62 -2.02 2.28; Ge 1.89 2.97 -0.44; Ge -1.81 3.04 0.52"}, "hops": [{"top_eV": 1.33, "neighbours_at_the_top_Å": "Se 2.50, Se 2.75, Se 2.76, Se 2.93, Se 2.98, Se 3.00", "next_site_eV": 0.45, "neighbours_there_Å": "Se 2.69, Se 2.74, Se 2.76, Se 2.80, Se 2.85, Se 3.04, Se 3.26", "guest_moves_Å": 2.1, "film's_largest_move_Å": 3.2, "lesser_sites_passed": 4}, {"top_eV": 1.04, "neighbours_at_the_top_Å": "Se 2.67, Se 2.71, Se 2.72, Se 2.83, Se 2.90, Se 2.99, Se 3.21", "next_site_eV": 0.26, "neighbours_there_Å": "Se 2.66, Se 2.73, Se 2.74, Se 2.75, Se 2.78, Se 2.89", "guest_moves_Å": 0.7, "film's_largest_move_Å": 1.9, "lesser_sites_passed": 1}, {"top_eV": 1.99, "neighbours_at_the_top_Å": "Se 2.58, Se 2.61, Se 2.85, Se 3.01, Se 3.04, Se 3.25", "next_site_eV": 1.04, "neighbours_there_Å": "Se 2.64, Se 2.64, Se 2.66, Se 2.75, Se 2.81, Se 2.97", "guest_moves_Å": 2.9, "film's_largest_move_Å": 1.8, "lesser_sites_passed": 2}, {"top_eV": 1.68, "neighbours_at_the_top_Å": "Se 2.64, Se 2.68, Se 2.68, Se 2.73, Se 2.75, Se 3.16", "next_site_eV": 0.79, "neighbours_there_Å": "Se 2.66, Se 2.71, Se 2.73, Se 2.85, Se 2.88, Se 2.92, Ge 2.98", "guest_moves_Å": 1.3, "film's_largest_move_Å": 2.2}, {"top_eV": 2.36, "neighbours_at_the_top_Å": "Se 2.64, Se 2.67, Se 2.77, Se 2.79, Se 3.04", "next_site_eV": 0.75, "neighbours_there_Å": "Se 2.56, Se 2.65, Se 2.65, Se 2.81, Se 2.81, Ge 3.25", "guest_moves_Å": 4.8, "film's_largest_move_Å": 2.4, "lesser_sites_passed": 4}, {"top_eV": 2.33, "neighbours_at_the_top_Å": "Se 2.52, Se 2.60, Se 2.74, Se 2.75, Se 2.89, Ge 2.92, Ge 3.04", "next_site_eV": 0.88, "neighbours_there_Å": "Se 2.58, Se 2.63, Se 2.73, Se 2.89, Se 2.93, Ge 3.06, Se 3.09", "guest_moves_Å": 4.6, "film's_largest_move_Å": 1.1, "lesser_sites_passed": 3}], "film's_bonds_changed_at_the_end": {"broken": {"Ge–Se": 2}, "made": {"Ge–Se": 2}}, "lasting_change_in_the_film_eV": -0.16}}, "cell 3": {"search": "11 paths that a learned potential proposed, 296 pulls (104 of them drawing together atoms of the film that had lost a bond) and 20 bands met 241 sites and 48 converged saddles, in 25,887 force calls, of which the last 4,304 gained little or nothing.", "barrier_eV": {"r²SCAN": 2.71, "r²SCAN+rVV10": 2.72, "PBEsol": 2.84, "HSE06": 3.05, "DD-PBE0": 2.86}, "r²SCAN": {"lowest_site": {"film's_bonds_changed": {"broken": {"Ge–Se": 1, "Se–Se": 1}, "made": {"Ge–Se": 1}}, "neighbours_Å": "Se 2.58, Se 2.62, Se 2.63, Se 2.79, Se 2.88, Se 3.05", "guest's_Bader_charge_e": 1.78, "cell's_moment_μB": 0, "film's_strain_energy_eV": 2.36, "atoms_within_3.6_Å_of_the_guest_xyz": "Se -1.39 0.91 1.98; Se -2.23 -0.31 -1.33; Se 1.19 2.05 -1.16; Se 1.28 -1.73 -1.78; Se 1.91 0.34 2.14; Se -0.52 -2.65 1.43; Ge -1.04 -1.84 -2.53; Ge 2.90 1.59 0.30"}, "highest_top": {"distance_from_the_lowest_site_Å": 7.9, "film's_bonds_changed_since_then": {"broken": {"Ge–Se": 7}, "made": {"Ge–Se": 6, "Ge–Ge": 1, "Se–Se": 1}}, "neighbours_Å": "Se 2.44, Se 2.62, Se 2.71, Se 2.86, Se 2.89, Se 3.21", "guest's_Bader_charge_e": 1.73, "cell's_moment_μB": 0, "highest_filled_level": {"share_on_the_guest": 0.06}, "film's_strain_energy_eV": 4.21, "atoms_within_3.6_Å_of_the_guest_xyz": "Se 2.12 0.74 -0.96; Se -1.98 -0.55 -1.61; Se 1.51 0.66 2.14; Se -0.90 2.70 0.29; Se -1.80 -0.30 2.24; Se 0.84 -2.95 0.95; Ge -3.27 -0.48 0.26"}, "hops": [{"top_eV": 1.95, "neighbours_at_the_top_Å": "Se 2.48, Se 2.51, Se 2.76, Se 3.06", "next_site_eV": 1.18, "neighbours_there_Å": "Se 2.55, Se 2.58, Se 2.64, Se 3.01, Se 3.09", "guest_moves_Å": 3.4, "film's_largest_move_Å": 3.3, "lesser_sites_passed": 4}, {"top_eV": 2.65, "neighbours_at_the_top_Å": "Se 2.58, Se 2.66, Se 2.75, Se 2.86, Se 3.35", "next_site_eV": 1.63, "neighbours_there_Å": "Se 2.59, Se 2.67, Se 2.82, Se 2.87, Se 3.04, Se 3.06, Se 3.31, Ge 3.46", "guest_moves_Å": 4.4, "film's_largest_move_Å": 3.1, "lesser_sites_passed": 3}, {"top_eV": 2.36, "neighbours_at_the_top_Å": "Se 2.50, Se 2.55, Se 2.75, Se 2.79, Se 3.24", "next_site_eV": 1.39, "neighbours_there_Å": "Se 2.58, Se 2.62, Se 2.63, Se 2.80, Se 3.15, Se 3.27", "guest_moves_Å": 3.6, "film's_largest_move_Å": 2.7, "lesser_sites_passed": 4}, {"top_eV": 2.29, "top_is": "the highest point of a pull or a band, as no saddle converged", "neighbours_at_the_top_Å": "Se 2.54, Se 2.58, Se 2.75, Se 2.77, Se 2.89", "next_site_eV": 0.92, "neighbours_there_Å": "Se 2.56, Se 2.67, Se 2.77, Se 2.78, Se 2.83, Se 3.00", "guest_moves_Å": 1.2, "film's_largest_move_Å": 1.3, "lesser_sites_passed": 2}, {"top_eV": 2.71, "neighbours_at_the_top_Å": "Se 2.44, Se 2.62, Se 2.71, Se 2.86, Se 2.89, Se 3.21", "next_site_eV": 1.0, "neighbours_there_Å": "Se 2.58, Se 2.62, Se 2.75, Se 2.91, Se 2.95, Se 3.00, Se 3.03", "guest_moves_Å": 1.2, "film's_largest_move_Å": 4.6, "lesser_sites_passed": 1}, {"top_eV": 2.27, "top_is": "a site with next to no barrier beside it", "neighbours_at_the_top_Å": "Se 2.56, Se 2.63, Se 2.75, Se 2.83, Se 3.14, Se 3.16, Se 3.43", "next_site_eV": 2.27, "neighbours_there_Å": "Se 2.56, Se 2.63, Se 2.75, Se 2.83, Se 3.14, Se 3.16, Se 3.43", "guest_moves_Å": 1.8, "film's_largest_move_Å": 2.0, "lesser_sites_passed": 3}], "film's_bonds_changed_at_the_end": {"broken": {"Ge–Se": 9}, "made": {"Ge–Se": 6, "Ge–Ge": 1, "Se–Se": 2}}, "lasting_change_in_the_film_eV": 1.03}}}, "doubts": ["Some of these results are doubtful; see the notes after them."], "notes_on_the_results": {"doubts": ["At the lowest site in cell 1, the guest binds to or undoes a flaw of the cell's own (Ge with 2 bonds, Ge with 3 bonds), which may hold some of the charge, and may be rarer in a real film.", "At the lowest site in cell 3, the guest binds to or undoes a flaw of the cell's own (Se with 1 bonds, Se with 3 bonds), which may hold some of the charge, and may be rarer in a real film.", "In cell 3 the guest leaves the film damaged, so a lower way probably exists, which may be a collective one."]}, "run_times": ["further relaxations at one charge, in r²SCAN at the searches' cutoff, in our DFT code, 3 runs (103 atoms): 136 to 142 s each on one H100.", "a stretch of the search for hops, in r²SCAN at the searches' cutoff, in our DFT code, 7 runs (103 atoms): 466 to 2,552 s each on one H100.", "searches for saddles and their ends with a learned potential, and not DFT, 6 runs (103 atoms): 528 to 819 s each on one shared H100.", "saddles from proposed paths, in r²SCAN at the searches' cutoff, in our DFT code, 3 runs (103 atoms): 199 to 378 s each on one H100.", "bands that could complete a lower chain, in r²SCAN at the searches' cutoff, in our DFT code, 3 runs (103 atoms): 35 to 53 s each on one H100.", "single points in r²SCAN, with the search for lower states, in our DFT code, 12 runs (102 to 103 atoms): 450 to 4,802 s each on 8 vCPUs (AMD EPYC 9755).", "single points in r²SCAN, then r²SCAN+rVV10, then PBEsol, with the search for lower states, in our DFT code, 9 runs (103 atoms): 626 to 879 s each on 8 vCPUs (AMD EPYC 9755).", "single points in HSE06, then DD-PBE0, with the search for lower states, in our DFT code, 9 runs (103 atoms): 50 to 62 s each on one H100.", "relaxations of the film with the guest taken out, in r²SCAN at the searches' cutoff, in our DFT code, 3 runs (102 atoms): 909 to 1,140 s each on 4 vCPUs (AMD EPYC 9755)."]}